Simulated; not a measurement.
{"formula": "Ti2Cu3Ga3", "space_group": "Pmmm", "property": "optical response and colour of a metal", "method": {"name": "r²SCAN", "program": "dft", "known_error": "In our tests on 21 metals, its reflectance near 633 nm missed the measured one by 4 percentage points in the median, but by 19 to 28 in copper, TiN and AuAl₂, and in an earlier test by 38 in VN."}, "notes": ["The spectrum is that of independent particles, without local fields or spin–orbit coupling. The free electrons' damping isn't calculated, but taken as 0.1 eV. The transitions between bands are smeared by 0.1 eV, and their lifetimes, which would smooth peaks and dips, are left out.", "A reflectance is a flat surface's at normal incidence, and the colour is that of its mirror reflection in daylight. They and ε are means over polarisations. The film is free-standing and has that mean ε, and the sunlight is AM1.5G. The sphere is far smaller than the wavelength, and a value for a range is a mean over photon energy.", "r²SCAN puts the filled d bands of Cu too high, so any transitions from them begin too low, in a true metal by some tenths of an eV.", "The lowest plasmon is taken as the first energy at which ε₁ rises through zero with an ε₂ under 2, or under 5 if that zero is sharp. The strongest peak of energy loss can lie far higher. Over 8 eV ε₁ often grazes zero, so the plasmon can be many eV wide, and another zero could have counted. Its energy hasn't been tested against measurement."], "structure": {"cell": {"a": 3.878, "b": 3.922, "c": 7.354}, "sites": [["Ti", "2q", 0, 0, 0.2517], ["Cu", "1e", 0, 0.5, 0], ["Cu", "2t", 0.5, 0.5, 0.2387], ["Ga", "1b", 0.5, 0, 0], ["Ga", "1d", 0.5, 0, 0.5], ["Ga", "1g", 0, 0.5, 0.5]], "relaxed_in": "r²SCAN", "starting_structure": "a calculated one from the Alexandria database"}, "values": {"unscreened_plasma_energy_of_free_electrons_eV": 3.84, "least_unscreened_plasma_energy_over_polarisations_eV": 3.63, "polarisation_of_plasmon_and_onset": "along a", "lowest_plasmon_eV": 15.77, "interband_onset_eV": null, "reflectance_percent": {"450 nm": 43, "550 nm": 43, "633 nm": 44, "650 nm": 44}, "permittivity_at_633_nm": {"ε1": 3.7, "ε2": 13}, "interband_ε2": {"0.5 eV": 70, "0.75 eV": 38, "1 eV": 26, "1.25 eV": 18, "1.5 eV": 15, "2 eV": 13, "3 eV": 14, "5 eV": 12}, "colour_CIELAB": {"L*": 72, "a*": 1, "b*": 0, "C*": 1}, "sunlight_absorbed_by_an_opaque_piece_percent": 46, "daylight_through_a_10_nm_film_percent": 32, "width_of_hyperbolic_range_eV": 0.0, "absorption_of_a_small_sphere_in_water_um2_per_um3": {"400 to 700 nm": 14, "700 to 1350 nm": 7.8}, "mean_interband_ε2_from_800_to_2500_nm": 29}, "ground_state": {"method": "r²SCAN", "program": "dft", "energy_above_hull_meV_per_atom": 63, "magnetic_order": "none"}, "notes_on_the_results": {"notes": ["The free electrons' plasma energy is 3.84 eV (4.0 along a, 3.6 along b and 3.8 along c). The plasmon is given for light polarised along a, where the crystal conducts best. That polarisation's ε₁ first rises through zero at 1.54 eV, but with an ε₂ of 13 that is too damped to count as a plasmon. The lowest zero that is sharp, or has little loss, is the plasmon at 15.77 eV.", "Up to 8 eV, the mean ε₂ of the transitions between bands has a local peak of 17 at 4.1 eV. For light polarised along a, the ε₂ of the transitions between bands is already over 1 at 0.3 eV, the lowest energy that is looked at, so no onset is given. A clear window, in which it stays under 1 just above the plasmon, is looked for only where the plasmon lies under 5 eV.", "At 633 nm, by axis, ε is 7.4 + 14i along a, 4.9 + 13i along b and −1.4 + 12i along c. Depending on the polarisation, it reflects 42% along a, 41% along b and 48% along c, a contrast of 7 points.", "The absorption of a small sphere of it in water has no strong, clear peak between 0.5 and 5 eV, but rises to 43 μm² per μm³ by 5 eV. The sphere's plasmon needs ε₁ near −3.5 and a small ε₂.", "From 1.55 eV to 2.04 eV, ε₁ is negative for one polarisation and positive for another, and that is the widest of several such stretches. But to count as hyperbolic it has to be larger in size than ε₂ in both, and no such range is 0.05 eV wide. Within that stretch it comes nearest at 1.67 eV, where ε is 2.9 + 12i along a, 1.5 + 13i along b and −3.5 + 15i along c."]}, "run_times": {"this_property": ["r²SCAN single point with independent-particle optics (8 atoms, 540 k-points, 270-point k-mesh for the optics, 108 bands, k·p interpolation between the k-points): 70 s on 4 vCPUs (AMD EPYC)."]}}